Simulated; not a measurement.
{"formula": "Y3Fe5O12", "space_group": "Ia-3d", "property": "the elastic constants, and the bulk, shear and Young's moduli", "method": {"name": "small strains, starting from the crystal as relaxed in vdW-DF2", "program": "VASP 6.6.1", "run_in": "vdW-DF2", "as_run": ["VASP strained the relaxed crystal, in vdW-DF2."], "in_general": "The cell is strained slightly along each independent direction, its atoms are relaxed, and the elastic constants are read from the stresses, in the ground state's own method and magnetic order. The moduli are Hill's means for a dense polycrystal at 0 K. They say how a perfect crystal gives at first, and nothing of when it yields or breaks. Our DFT code, VASP or ABINIT gives the forces and stresses, and our own scripts fit the constants to them. Outside our DFT code they also relax the atoms, and they correct VASP's stress for its cutoff."}, "notes": ["VASP strained the relaxed crystal, in vdW-DF2."], "values": {"bulk_modulus_in_GPa": null, "shear_modulus_in_GPa": null, "Young's_modulus_in_GPa": null}, "structure": {"cell": {"a": 12.62}, "sites": [["Y", "24c", 0.125, 0, 0.25], ["Fe", "16a", 0, 0, 0], ["Fe", "24d", 0.375, 0, 0.25], ["O", "96h", 0.0271, 0.0566, 0.6509]], "relaxed_in": "vdW-DF2", "starting_structure": "a measured one from the Crystallography Open Database"}, "notes_on_the_results": {"notes": ["Stiffness: no result. A strained cell's calculation didn't finish."]}, "run_times": {"this_calculation": ["The learned potential PET-OMat, finite-difference Hessian to precondition DFT's relaxation (80 atoms): 38 s on 4 vCPUs (AMD EPYC).", "VASP, vdW-DF2 relaxation in a fixed cell for the elastic constants, unfinished (80 atoms, 4×4×4 k-mesh, spin-polarised): 5.0 h on 32 vCPUs (AMD EPYC).", "Together these used 160 vCPU-hours."]}}